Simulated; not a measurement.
{"step": "cyclo[C(CCH3)CCCHCH]* → cyclo[C(CCH2)CCCHCH]* + H*", "face": "NiSi(111)", "about": "Part of a network of reactions for the thermal atomic layer deposition of NiSi on itself. The slab was cut from the crystal at rev-vdW-DF2's lattice (a = 5.156, b = 3.364, c = 5.600 Å), and is 8.2 Å thick, with its lowest 57% of atoms held and Ni and Si outermost. In rev-vdW-DF2 it had the lowest surface energy, by only 1 to 3%, of 39 endings of 9 low-index faces that aren't polar, each in its smallest cell, at chemical potentials midway between those of the film's equilibria with its two neighbouring solids. In rev-vdW-DF2's tests of this slab with Cl, CO and an adatom, a finer k-mesh than the energies' moved an energy of adsorption by up to 0.01 eV (0.8%), a wider cell (where the site was the same) by 0.009 eV (0.7%), and more held layers by 0.03 eV (2.3%), where the percentages are of those energies' mean size.", "method": "Plane-wave PAW DFT in our DFT code. rev-vdW-DF2 made the structures and vibrations, from starts that learned potentials proposed, and r²SCAN+rVV10, optB88-vdW and RPBE are single points on those structures. optB88-vdW is close kin to rev-vdW-DF2, so their agreement shows little, and RPBE has no dispersion, so it binds large fragments too weakly. A star marks what is adsorbed. Each fragment is alone in its cell on a clean face, where a film that grows is crowded and rough. Energies are electronic, with no zero-point energy unless they say so. The slab is Ni42Si48, with its lowest 51 atoms held, in a cell of 1.16 nm² by 25 Å, with a dipole correction. Its k-mesh is 2×2 shifted for structures and 3×3 shifted for energies, which are extrapolated from a Gaussian smearing of 0.2 eV. Each energy had a search for lower electronic states. rev-vdW-DF2's also tested for a magnet, and the other methods have spin only where it found one. Wavenumbers are with the slab held still, so by the reduced mass the stretch of a bond to one of its atoms is too low, by up to about half where that atom is much the lighter. Reactants and products are each at their lowest found, and apart, from runs that aren't among those timed here. Atoms count as bonded within 1.22 times the sum of their covalent radii plus 0.1 Å, and hollows of different stacking aren't told apart.", "search": "The learned potential PET-MAD began 18 scans and 40 guesses with the bonds half made, and refined the lowest, which it also tried at 24 other places. Another learned potential climbed from 32 copies of the lowest tops. DFT tried 3 of the lowest paths, and a lower one may exist. Moves between sites and conformers are taken to be faster than the step. One calculator jumped between all these structures, which is the likely cause of any warning on its trajectory's energy.", "known_errors": ["Against 15 barriers of small molecules on Ru, Rh, Ir and NiAl, derived from measurements (three are those of functionals that match molecular beams, one of them RPBE), the mean absolute error was 0.41 eV (46% of the mean size) in rev-vdW-DF2, 0.50 (55%) in r²SCAN+rVV10, 0.35 (39%) in optB88-vdW and 0.16 (18%) in RPBE. On average rev-vdW-DF2 put the 7 from the gas 0.56 eV (77%) too low, the 5 splittings on the surface 0.29 eV (31%) too low and the 3 recombinations 0.28 eV (22%) too high. In rev-vdW-DF2, 29 differences between them of over 0.2 eV (0.87 on average) were 58% off, and 86% had the right sign. So rev-vdW-DF2 missed our pass mark (0.2 eV and 25%, with differences under 50% off and 85% right in sign). RPBE met it. Trends between faces are barely tested. No measured case had a halogen, a precursor or a large ligand, or was on Mo or a silicide.", "A random 162 steps were searched again on PET-MAD alone, about three times as hard and from another seed. In rev-vdW-DF2 its top was over 0.1 eV lower (about 14% of a typical barrier) in 24, and that much higher in 11. Only 10 of the lower ones were converged saddles that lead to the products, and those were at most 0.5 eV lower.", "As a test of the program alone, VASP made r²SCAN+rVV10 single points on the same structures for 1099 steps of smaller fragments without spin. Its barriers differed from our DFT code's by a mean 0.004 eV (0.6% of their mean size), and by at most 0.03."], "outcome": "The top is a saddle that was converged on DFT's forces, with a negative curvature along its mode. DFT relaxations from its two sides gave the structures before and after it. Those could stop at 0.05 eV/Å, so either may be a shelf and no true minimum.", "top_above_the_reactants_eV": {"rev-vdW-DF2": 0.9, "r²SCAN+rVV10": 0.94, "optB88-vdW": 0.9, "RPBE": 1.06, "range": "0.16 eV, 17% of their mean size (0.04 eV without RPBE)"}, "reaction_energy_eV": {"rev-vdW-DF2": 0.07, "r²SCAN+rVV10": 0.01, "optB88-vdW": 0.01, "RPBE": 0.07, "range": "0.06 eV, of values near zero (0.06 eV without RPBE)", "signs": "too near zero to tell"}, "rates": {"about": "By transition-state theory, at kT/h over the highest in free energy of the top and the two sides, with no tunnelling, diffusion or count of equivalent paths. Where two fragments meet, a constant is per site, and is to be multiplied by both coverages. The adsorbate's atoms vibrate harmonically on a rigid slab, with imaginary modes and those under 50 cm⁻¹ raised to that, which understates the entropy of what is loosely bound.", "°C": [200, 300, 400], "forward": {"rev-vdW-DF2_zero_point_change_to_the_top_eV": -0.15, "rev-vdW-DF2_prefactor_over_the_top_at_300_°C_per_s": "2.6e+12", "log10_rate_constant_per_s": {"rev-vdW-DF2": [4.4, 5.8, 6.8], "r²SCAN+rVV10": [3.9, 5.4, 6.5], "optB88-vdW": [4.4, 5.8, 6.8], "RPBE": [2.7, 4.4, 5.7], "range": [1.7, 1.4, 1.1], "range_without_RPBE": [0.5, 0.4, 0.3]}}, "backward": {"rev-vdW-DF2_zero_point_change_to_the_top_eV": -0.05, "rev-vdW-DF2_prefactor_over_the_top_at_300_°C_per_s": "2.0e+12", "log10_rate_constant_per_s": {"rev-vdW-DF2": [3.9, 5.4, 6.4], "r²SCAN+rVV10": [2.8, 4.5, 5.7], "optB88-vdW": [3.3, 4.9, 6.0], "RPBE": [2.3, 4.0, 5.3], "range": [1.6, 1.4, 1.1], "range_without_RPBE": [1.1, 0.9, 0.7]}}}, "in_rev-vdW-DF2": {"apart": {"cyclo[C(CCH3)CCCHCH]*": "C to 1 Ni and 1 Si (×2); C to 1 Ni; C to 2 Si", "cyclo[C(CCH2)CCCHCH]*": "C to 1 Si; C to 1 Ni and 1 Si; C to 2 Si", "H*": "H to 1 Si"}, "along_the_path": {"before": {"eV_against_the_top_on_the_structures_mesh": -0.78, "parting_C1–H3_Å": 1.11, "bonded": "C to 1 Si; C to 1 Ni and 1 Si; C to 2 Si"}, "top": {"eV_against_the_top_on_the_structures_mesh": 0.0, "parting_C1–H3_Å": 1.6, "bonded": "H to 1 Si; C to 1 Si; C to 1 Ni and 1 Si; C to 2 Si"}, "after": {"eV_against_the_top_on_the_structures_mesh": -0.48, "parting_C1–H3_Å": 3.45, "bonded": "H to 1 Si; C to 1 Si; C to 1 Ni and 1 Si; C to 2 Si"}}, "at_the_top": {"bonds_to_the_slab_Å": {"H3–Si(s)": [1.66], "C5–Si(s)": [1.9], "C7–Si(s)": [1.86], "C7–Ni(s)": [2.08], "C8–Si(s)": [1.91, 2.08]}, "own_bonds_Å": {"C1–C5": 1.4, "C5–C6": 1.44, "C6–C7": 1.45, "C7–C8": 1.48, "C8–C9": 1.46, "C6–C11": 1.44, "C9–C11": 1.38}, "bader_charge_e": -2.81, "bader_charges_e": {"C1": -0.05, "C5": -0.65, "C6": -0.03, "C7": -0.82, "C8": -1.05, "C9": -0.03, "C11": -0.03}, "work_function_eV": {"clean": 4.92, "with_it": 4.49}, "d_band_centre_of_the_bonded_atoms_when_clean_eV": -1.9, "largest_move_of_a_slab_atom_Å": 0.34, "wavenumbers_cm-1": "944i 111 189 223 272 310 323 324 350 485 558 573 587 647 689 760 853 886 911 943 955 1048 1067 1096 1137 1219 1253 1268 1358 1402 1417 1481 3010 3093 3102 3124", "structure_Å": "C1 0.00 0.00 2.39; H2 -1.08 -0.13 2.35; H3 0.06 1.29 1.44; H4 0.37 0.55 3.26; C5 0.85 -0.87 1.70; C6 2.28 -0.74 1.78; C7 3.13 -1.20 0.71; C8 4.49 -0.68 0.95; C9 4.43 -0.07 2.27; H10 5.29 0.38 2.77; C11 3.13 -0.08 2.74; H12 2.80 0.37 3.67; Si(s) 0.48 1.73 -0.11; Si(s) 0.38 -1.60 0.01; Si(s) 2.84 -2.60 -0.49; Ni(s) 2.04 -0.04 -0.63; Si(s) 4.21 0.90 -0.37; Si(s) 5.85 -1.41 -0.18"}}, "run_times": ["a search for a fragment's poses with the learned potential PET-MAD (102 atoms): 858 s on 16 vCPUs (AMD EPYC).", "a search for a step's saddles with the learned potential PET-MAD (102 atoms): 1,069 s on 16 vCPUs (AMD EPYC).", "rev-vdW-DF2 search for a saddle and its ends in our DFT code, with the learned potential PET-MAD choosing the steps (102 atoms): 1,174 s on 16 vCPUs (AMD EPYC).", "rev-vdW-DF2 relaxation of a slab in our DFT code (90 atoms): 40 s on 16 vCPUs (AMD EPYC).", "rev-vdW-DF2 single point on a slab in our DFT code, with a search for lower electronic states, 3 runs (90 to 102 atoms): 27 to 395 s each on 16 vCPUs (AMD EPYC).", "r²SCAN+rVV10 single point on a slab in our DFT code, with a search for lower electronic states, 2 runs (90 to 102 atoms): 126 to 245 s each on 16 vCPUs (AMD EPYC).", "optB88-vdW single point on a slab in our DFT code, with a search for lower electronic states, 2 runs (90 to 102 atoms): 44 to 81 s each on 16 vCPUs (AMD EPYC).", "RPBE single point on a slab in our DFT code, with a search for lower electronic states, 2 runs (90 to 102 atoms): 29 to 73 s each on 16 vCPUs (AMD EPYC).", "searches for saddles and their ends with a learned potential, and not DFT (102 atoms): 11 s on one shared H100.", "rev-vdW-DF2 force constants of an adsorbate by finite differences in our DFT code, 2 runs (102 atoms): 858 to 923 s each on 16 vCPUs (AMD EPYC)."]}